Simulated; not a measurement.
{"formula": "KHIBr", "space_group": "Pm", "property": "refractive index and optical absorption", "method": {"name": "r²SCAN+rVV10 by independent particles, moved to HSE06's gap, without excitons, local fields, phonons or spin–orbit coupling", "program": "dft", "known_error": "In our tests on 54 crystals with direct gaps over 1.2 eV, it missed the refractive index measured below the gap by 3% on average, while Abbe numbers were about a quarter too high, and absorption near the edge was often only half the measured."}, "notes": ["Local fields would lower the index and the absorption most for light polarised perpendicular to its layers. In our tests on four layered semiconductors, that index less the one within the layers was 0.2 to 0.6 too high, so a large birefringence may be half the real one, and a small one many times too small or of the wrong sign. If p, d or f levels of I form a band edge, spin–orbit coupling mixes them, which can shrink the spread between polarisations.", "The onsets rest on HSE06's gap, which is too narrow in such halides, and leave out excitons, which lower a real edge and so take back part of that error. In our tests on five, that gap lay from 1.5 eV under the measured edge of absorption to 0.3 above it.", "The remaining notes are on the crystal's structure and ground state.", "The gap of a halide in r²SCAN+rVV10 is typically 25 to 35% too narrow, by our tests.", "With spin–orbit coupling a gap in r²SCAN+rVV10 is usually too narrow, so it needn't be nearer the real one than the gap without."], "caution": "Some of these results are doubtful; see the notes after them.", "values": {"refractive_index_at_long_wavelengths": 1.69, "electronic_permittivity": 2.87, "refractive_index_at_589_nm": 1.74, "refractive_index_at_589_nm_by_polarisation": {"at 31° from a": 1.62, "along b": 1.63, "at 41° from c": 1.94}, "birefringence_at_long_wavelengths": 0.286, "birefringence_at_589_nm": 0.327, "abbe_number": 24, "onset_of_direct_absorption_at_1_per_μm_eV": 4.99, "onset_above_band_gap_eV": 0.16, "onset_of_direct_absorption_at_10_per_μm_eV": 5.3, "direct_absorption_at_589_nm_per_μm": 0, "efficiency_of_an_ideal_solar_cell_0.5_μm_thick_by_direct_absorption_percent": 0.0}, "structure": {"cell": {"a": 4.746, "b": 4.624, "c": 6.78, "beta": 100.58}, "sites": [["K", "1a", 0, 0, 0], ["H", "1b", 0.1522, 0.5, 0.5383], ["I", "1b", 0.4515, 0.5, 0.8335], ["Br", "1b", 0.925, 0.5, 0.3499]], "relaxed_in": "r²SCAN+rVV10", "starting_structure": "a calculated one from the Alexandria database"}, "ground_state": {"method": "r²SCAN+rVV10", "program": "dft", "energy_above_hull_meV_per_atom": 65, "magnetic_order": "none"}, "notes_on_the_results": {"notes": ["Every transition is moved up by 0.54 eV, which makes the least direct gap 4.94 eV, as in HSE06. The band gap in HSE06 is 4.83 eV, and without phonons nothing is absorbed between the two.", "The transition across r²SCAN+rVV10's least direct gap, at Γ, is allowed: its Kane energy 2|p|²/m is 4.97 eV, as a mean over polarisations. That is summed over the 2 transitions within about 0.03 eV of the lowest.", "Some polarisation reaches 1 per μm at 4.97 eV, and at 5.17 eV all of them do, a spread of 0.19 eV. The first polarisation lies at 42° from c and the last at 27° from a, 86° apart.", "Up to 12 eV, the mean ε₂, smoothed by 0.1 eV, has peaks of 4.8 at 5.6 eV and 4.5 at 7.7 eV.", "Spin–orbit coupling, which is left out, narrows the least direct gap by 0.30 eV, and may move the onsets by as much."]}, "run_times": {"this_property": ["HSE06 single point with band energies (4 atoms, 40 k-points, bands at 5 k-points): 9 s on 16 vCPUs (Intel Xeon).", "r²SCAN+rVV10 single point with independent-particle optics (4 atoms, 120 k-points, 60-point k-mesh for the optics, 43 bands, k·p interpolation between the k-points): 20 s on 4 vCPUs (Intel Xeon).", "r²SCAN+rVV10 single point with independent-particle optics (4 atoms, 120 k-points, 1 k-point for the optics, 13 empty bands): 19 s on 4 vCPUs (Intel Xeon).", "Together these used 5.0 vCPU-minutes."]}}